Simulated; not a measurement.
{"material": "amorphous Al₀.₈Sm₀.₂O₁.₅ on 4H-SiC", "family": "amorphous insulators on GaN and silicon carbide", "design": {"channel": "4H-SiC", "host": "Al", "guest": "Sm", "share": 0.2, "nitrogen": 0}, "what": "band alignment of amorphous Al₀.₈Sm₀.₂O₁.₅ on 4H-SiC(0001)", "method": "The line-up is the mean of 10 stacks in r²SCAN, and the insulator's edges are the median of 6 vibrating cells in dielectric-dependent PBE0. All were quenched with the learned potential PET-MAD. The channel's edges are HSE06's, with spin–orbit coupling. The code is our DFT code, but for the channel's lattice and spin–orbit shift and the permittivity, which are VASP's. The interfaces are abrupt, with no interlayer. A stack has a gap if r²SCAN gives it over 0.3 eV at its one k-point. The others are averaged in, and the barriers are unsound if they are the majority. VASP is version 6.6.1, in our patched build r9 for the channel, and our patched build r10 for the permittivity. Stacks and cells of the glass are tested by their structures, with limits of our own, and those that fail are left out of the means. A stack fails if no chain of bonds leads through its insulator, if it holds a molecule of N₂, or if it partly crystallised. A cell of the glass fails for either of the last two reasons, and also counts as partly crystallised if neighbouring cations' bond-order vectors q₆ overlap by over 0.5 on average. One with a bond between two anions is also run in r²SCAN on 2×2×2 k-points, and fails unless it has a gap of at least 0.5 eV there. Any that fail several tests are counted under only one. The method's own check against measurements was made without these tests. PET-MAD gives forces in two ways, as the gradient of its energy and by a quicker direct prediction, which needn't agree with it. The glass alone was quenched with the gradient. The stacks, and the glasses in the method's own check against measurements, were quenched with the direct forces. On average, the middles of the stacks' films are 92% as dense as the glass. The optical permittivity is from r²SCAN in VASP.", "check_against_measurements": {"summary": "Barriers for holes were compared with 18 photoemission values from three groups, mostly of simple oxides on GaN. A change of insulator within one group's values was 0.63 eV off, against 1.03 eV for predicting no change, but among the metal oxides alone it was hardly better than predicting no change. Barriers for electrons failed the same check (1.6 eV off, no better than no change), and oxynitrides, the interface's own dipole and the other properties are unchecked.", "properties": {"barrier for holes": {"bar": "missed, with an error in a change of 0.63 eV, where 0.5 was allowed and predicting no change gives 1.03", "least_change_taken_as_resolved": "0.65 eV"}}, "failed": {"barrier for electrons": "an error in a change of 1.63 eV, against a bar of 0.50 and 1.60 for predicting no change"}}, "known_limit": "Against 12 measured cases on GaN and SiC, ten of this method's conduction edges were within about 0.8 eV, as often high as low. MgO's was about 3 eV too low, and that of an oxide of Al and Ti 1.5 eV too high. So a change in the barrier for electrons between insulators was no better than predicting none. Where our DFT code holds a lanthanide's 4f shell in the core, it uses pslibrary's PAW files with an added f projector. That projector was set by agreement with VASP, so a repeat in VASP isn't wholly independent.", "caveats": ["The learned potential treated Sm as Y. DFT has Sm with its 4f shell in the core, so the edges leave out any 4f levels.", "By our own rule, a cell is partly crystallised if its cations' strongest Bragg peak is over half a perfect crystal's. Glassy ones have 0.15 to 0.4 of it, and some lie between.", "The hybrid's gaps of these glasses can miss those of real films by about 2 eV either way. Silica's is 9.9 eV against a measured 8.9 (Afanas'ev and Stesmans, 2000), and MgO's barriers on GaN are 2.3 eV for holes and 0.1 for electrons, against a measured 1.2 and 2.8 (Supardan and colleagues, 2019)."], "against_photoemission": "This very pair wasn't compared. In the check's Al₂O₃ on 4H-SiC, the insulator's conduction edge over the channel's valence edge is 0.82 eV below one group's measured value, and the barrier for holes is 0.71 eV above one group's measured value. This design may miss by another amount.", "percent_of_stacks_with_a_gap": 100.0, "channel_gap_ev": 3.137, "values": {"electron_barrier_ev": 0.772, "hole_barrier_ev": 2.821, "insulator_gap_ev": 6.73, "density_g_cm3": 4.038, "optical_permittivity": 2.965}, "standard_errors_of_sampling": {"electron_barrier_ev": 0.116, "hole_barrier_ev": 0.124, "insulator_gap_ev": 0.043, "density_g_cm3": 0.011, "optical_permittivity": 0.01}, "tests_of_the_structures": {"stacks": {"calculated": 10, "passed": 10}, "cells_of_the_glass": {"calculated": 6, "passed": 6}}, "definitions": "The barrier for holes is the channel's valence edge less the insulator's, and that for electrons is the insulator's conduction edge less the channel's. By our own rule, the glass's valence edge passes over one filled level for every 20 anions, which in oxides usually puts it 0.2 to 0.7 eV under the highest, and with nitrogen can put it further. Its conduction edge passes over up to as many empty levels that are spread over fewer than ten atoms.", "run_times": ["r²SCAN and HSE06 on the channel's crystal in our DFT code (8 atoms): 8 s on 16 vCPUs (Intel Xeon).", "melt and quench of the insulator on the channel with PET-MAD, 10 runs (290 atoms): 529 to 1,495 s each on 16 vCPUs (AMD EPYC, Intel Xeon).", "r²SCAN relaxation of the stack in our DFT code, 10 runs (386 atoms): 174 to 609 s each on 16 vCPUs (Intel Xeon).", "melt, quench and vibrations of the glass with PET-MAD, on its energy's gradient, 6 runs (115 atoms): 4,555 to 4,854 s each on 4 vCPUs (AMD EPYC).", "r²SCAN relaxation of the glass in our DFT code, 6 runs (115 atoms): 81 to 290 s each on 16 vCPUs (AMD EPYC, Intel Xeon).", "levels of the glass in our DFT code, once with HSE06 and twice with dielectric-dependent PBE0, 6 runs (115 atoms): 168 to 233 s each on 16 vCPUs (AMD EPYC)."]}